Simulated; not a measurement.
{"formula": "YWN3", "space_group": "R3c", "property": "Seebeck coefficient against doping and temperature", "of": {"carriers": "holes"}, "method": {"name": "Boltzmann equation at a constant relaxation time, on r²SCAN's bands with spin–orbit coupling", "program": "The DFT code and BoltzTraP2 26.3.1", "known_error": "In our only tests with gaps over 1 eV in r²SCAN, on three oxides and TiCoSb, whose gaps reach 2.2 eV, it fell short of all 14 measured coefficients, typically by a third."}, "notes": ["BoltzTraP2 interpolated the bands from 470 k-points that symmetry leaves distinct, and misses further points near the edges by about 2 meV.", "Each mass is that of one parabolic band with as many holes and the same conductivity or Seebeck coefficient.", "The values without an axis are for grains of all orientations side by side.", "While one sign of carrier conducts, the coefficient depends on how the relaxation time changes with energy, and not on its length. The second set of values has scattering in proportion to the density of states, which in doped crystals missed measurements by more, nearly always falling short, and sometimes had the wrong sign.", "Doping only moves the Fermi level in the static crystal's bands, which is crude at 10²¹ per cm³. Phonon drag and polarons are left out, and whether the crystal can be so doped or so heated isn't calculated.", "The remaining notes are on the crystal's structure and ground state.", "The gap in r²SCAN is typically 20 to 30% too narrow, by our tests.", "With spin–orbit coupling a gap in r²SCAN is usually too narrow, so it needn't be nearer the real one than the gap without."], "caution": "Some of these results are doubtful; see the notes after them.", "values": {"net_doping_per_cm3": [1e+18, 1e+19, 1e+20, 1e+21], "seebeck_coefficient_microvolt_per_K": {"300 K": [676, 479, 286, 125], "600 K": [782, 584, 387, 201], "900 K": [828, 630, 432, 238]}, "seebeck_coefficient_with_scattering_by_density_of_states_microvolt_per_K": {"300 K": [595, 398, 213, 69], "600 K": [704, 506, 310, 130], "900 K": [761, 565, 368, 179]}, "seebeck_coefficient_by_axis_microvolt_per_K": {"a": {"300 K": [677, 480, 287, 127], "600 K": [784, 586, 389, 202], "900 K": [829, 631, 434, 239]}, "c": {"300 K": [675, 477, 284, 123], "600 K": [779, 581, 384, 197], "900 K": [825, 628, 430, 235]}}, "conductivity_over_relaxation_time_1e18_per_ohm_m_s": {"300 K": [0.019, 0.19, 1.9, 18], "600 K": [0.017, 0.17, 1.7, 16], "900 K": [0.015, 0.15, 1.5, 14]}, "conductivity_over_relaxation_time_by_axis_1e18_per_ohm_m_s": {"a": {"300 K": [0.019, 0.19, 1.9, 19], "600 K": [0.017, 0.17, 1.7, 17], "900 K": [0.015, 0.15, 1.5, 14]}, "c": {"300 K": [0.019, 0.19, 1.9, 18], "600 K": [0.017, 0.17, 1.7, 16], "900 K": [0.014, 0.14, 1.4, 13]}}, "undoped_seebeck_coefficient_microvolt_per_K": {"900 K": -397}, "undoped_seebeck_coefficient_with_scattering_by_density_of_states_microvolt_per_K": {"900 K": -754}, "undoped_seebeck_coefficient_by_axis_microvolt_per_K": {"a": {"900 K": -376}, "c": {"900 K": -437}}, "undoped_conductivity_over_relaxation_time_1e18_per_ohm_m_s": {"900 K": 0.00064}, "undoped_conductivity_over_relaxation_time_by_axis_1e18_per_ohm_m_s": {"a": {"900 K": 0.00064}, "c": {"900 K": 0.00065}}, "undoped_carriers_of_each_sign_per_cm3": {"900 K": 1.3e+16}, "fermi_level_below_the_valence_band_top_eV": {"300 K": [-0.13, -0.07, -0.01, 0.08], "600 K": [-0.33, -0.21, -0.09, 0.05], "900 K": [-0.56, -0.38, -0.2, -0.01]}, "conductivity_mass_in_electron_masses": {"300 K": [1.5, 1.5, 1.5, 1.5], "600 K": [1.6, 1.6, 1.6, 1.7], "900 K": [1.9, 1.9, 1.9, 2.0]}, "seebeck_mass_in_electron_masses": {"300 K": [4.1, 4.1, 4.2, 4.8], "600 K": [4.7, 4.7, 4.7, 4.8], "900 K": [4.5, 4.5, 4.5, 4.4]}, "highest_power_factor_over_relaxation_time_1e10_W_per_m_K2_s": {"300 K": 29, "600 K": 66, "900 K": 79}, "doping_at_that_power_factor_per_cm3": {"300 K": 1e+21, "600 K": 1e+21, "900 K": 1e+21}, "seebeck_coefficient_at_that_power_factor_microvolt_per_K": {"300 K": 125, "600 K": 201, "900 K": 238}, "gap_of_these_bands_eV": 1.72}, "structure": {"cell": {"a": 5.544, "c": 13.78}, "sites": [["Y", "6a", 0, 0, 0], ["W", "6a", 0, 0, 0.2412], ["N", "18b", 0.0857, 0.3364, 0.3018]], "relaxed_in": "r²SCAN", "starting_structure": "a calculated one from the Materials Project"}, "ground_state": {"method": "r²SCAN", "program": "dft", "energy_above_hull_meV_per_atom": 46, "magnetic_order": "none"}, "notes_on_the_results": {"notes": ["The bands have a gap of 1.72 eV, against a gap of 1.89 eV without spin–orbit coupling.", "Within 0.3 eV of their top, the valence bands have maxima at a point near k = (0.14, 0.43, 1) (6 valleys, in one spin–orbit branch), at the zone-boundary point k = (0, 0.5, 1) (3 valleys, in one spin–orbit branch, 0.03 eV lower), at a point near k = (0.33, 0, 0.33) (6 valleys, 0.13 eV lower), at a point near k = (0.24, 0, 0.24) (6 valleys, in one spin–orbit branch, 0.23 eV lower) and further off at other points. Here k is in the reciprocal axes of the conventional cell. Valleys with a barrier of under 15 meV between them count as one. Where the coupling parts the spins, a valley that is named for a point may lie beside it.", "The undoped values hang on the gap, and the coefficient above all on the assumption that electrons and holes have the same relaxation time. At 900 K they hold only for a perfect crystal, since a real one's defects can outnumber so few carriers. At 900 K the coefficient can be tens of μV/K off, since the sums count no state over 18 kT from the Fermi level. At 300 and 600 K the gap is too wide for the sums to give them.", "The highest power factor is sought among the dopings of 10¹⁷ to 10²¹ per cm³ that give the coefficient the carriers' own sign, and leave the Fermi level within 0.5 eV of the gap. At 300, 600 and 900 K it is still rising at one of those limits.", "The remaining notes are on the crystal's structure and ground state.", "The crystal lies 46 meV per atom above another structure of this formula, one from our own calculations in space group Pnma."]}, "run_times": {"this_property": ["r²SCAN+SOC single point with band energies, 3 runs (10 atoms, 4×4×4 k-mesh): from 12 s (bands at 44 k-points) to 50 s (bands at 196 k-points) on 16 vCPUs, summing to 89 s.", "BoltzTraP2, band interpolation and Boltzmann transport (10 atoms, 18 bands, 470 irreducible k-points): 11 s on 4 vCPUs (AMD EPYC).", "BoltzTraP2, band interpolation and search for valleys (10 atoms, 18 bands, 470 irreducible k-points): 4 s on 4 vCPUs (AMD EPYC).", "Together these used 25 vCPU-minutes."]}}